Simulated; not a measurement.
{"formula": "C14H32N2O8P2", "space_group": "P-1", "property": "Bader charges", "method": {"name": "r²SCAN+rVV10, with Bader's analysis of the density", "program": "our DFT code", "known_error": "In our tests on over 100 crystals, our DFT code's and VASP's mean charges of an element differed by 0.01 e in the median, and by about 0.3 e at most, in perchlorates, where our DFT code's match a calculation with all the electrons."}, "notes": ["Sites are numbered by element in the order of the structure's list, and are given only where an element's atoms differ by 0.05 e or more.", "A Bader charge is not an oxidation state: in a salt it's usually smaller, and in an alloy it also counts how the atoms share the space.", "Our own script averages the atoms' charges, and gives any maximum of the density on a bond between two like atoms of a non-metal or metalloid to those atoms.", "The remaining notes are on the crystal's structure and ground state.", "In a crystal of molecules, the gap in r²SCAN+rVV10 was typically 35 to 45% narrower than by G₀W₀ in our tests."], "values": {"mean_charges_e": {"C": 0.58, "H": 0.02, "P": 1.49, "O": -1.16, "N": -1.33}, "charges_of_unlike_sites_e": {"C1": 0.49, "C2": 0.5, "C3": 0.49, "C4": 0.52, "C5": 0.49, "C6": 0.5, "C7": 1.09, "H1": 0.01, "H2": 0.03, "H3": 0.02, "H4": 0.05, "H5": 0.03, "H6": 0.06, "H7": 0.01, "H8": 0.02, "H9": -0.52, "H10": 0.01, "H11": 0.06, "H12": -0.47, "H13": 0.5, "H14": 0.48, "H15": 0.01, "H16": 0.05, "O1": -1.13, "O2": -1.13, "O3": -1.25, "O4": -1.12}, "mean_basin_volumes_Å3": {"C": 7.4, "H": 6.5, "P": 19.2, "O": 14.1, "N": 16.6}}, "structure": {"cell": {"a": 8.284, "b": 8.538, "c": 8.462, "alpha": 106.85, "beta": 114.37, "gamma": 96.17}, "sites": [["C", "2i", -0.0039, 0.3701, 0.2459], ["C", "2i", 0.0421, 0.5495, 0.2586], ["C", "2i", 0.0967, 0.1878, 0.409], ["C", "2i", 0.2474, 0.1842, 0.5837], ["C", "2i", 0.2638, 0.7604, 0.2778], ["C", "2i", 0.4381, 0.795, 0.2644], ["C", "2i", 0.4974, 0.7473, 0.7647], ["H", "2i", -0.0058, 0.2814, 0.1213], ["H", "2i", 0.0371, 0.8465, 0.5953], ["H", "2i", 0.0722, 0.4326, 0.8552], ["H", "2i", 0.0618, 0.636, 0.3931], ["H", "2i", 0.095, 0.0968, 0.2857], ["H", "2i", 0.1404, 0.6614, 0.7634], ["H", "2i", 0.1571, 0.7958, 0.1747], ["H", "2i", 0.2149, 0.0622, 0.5978], ["H", "2i", 0.2043, 0.2245, 0.965], ["H", "2i", 0.2597, 0.2853, 0.707], ["H", "2i", 0.2866, 0.8366, 0.4177], ["H", "2i", 0.3336, 0.0285, 0.9263], ["H", "2i", 0.3669, 0.5059, 0.5791], ["H", "2i", 0.4002, 0.4619, 0.2777], ["H", "2i", 0.4268, 0.6991, 0.1379], ["H", "2i", 0.4632, 0.9199, 0.2546], ["P", "2i", 0.2714, 0.1102, 0.0536], ["O", "2i", 0.1299, 0.3542, 0.4083], ["O", "2i", 0.2056, 0.585, 0.2431], ["O", "2i", 0.3661, 0.8101, 0.7154], ["O", "2i", 0.4141, 0.208, 0.5741], ["N", "2i", 0.487, 0.5837, 0.6902]], "relaxed_in": "r²SCAN+rVV10", "starting_structure": "a measured one from the Crystallography Open Database"}, "ground_state": {"method": "r²SCAN+rVV10", "program": "our DFT code", "energy_above_hull_meV_per_atom": 304, "magnetic_order": "none"}, "notes_on_the_results": {"notes": ["The remaining notes are on the crystal's structure and ground state.", "Its volume ends 6% smaller than in the measured structure from which it began. The calculation leaves out thermal and zero-point expansion."]}, "run_times": {"this_property": ["Our DFT code, r²SCAN+rVV10 single point with Bader charges (58 atoms, 96 k-points): 26 s on 16 vCPUs (AMD EPYC)."]}}